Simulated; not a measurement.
{"formula": "Cd2ZnO3", "space_group": "Imm2", "property": "point defect", "of": {"defect": "Cd vacancy"}, "method": {"name": "r²SCAN supercell at one k-point, searched from several starting structures in PBEsol, corrected for its size, and set against HSE06's band edges", "program": "VASP 6.6.1, with our DFT code for the band edges and the permittivity, and pydefect 0.10.1 for the correction"}, "notes": ["Charges from +4 to −2 were calculated, in a supercell of 54 atoms whose images lie 10.3 Å apart. There, at one mean-value k-point, away from Γ, VASP relaxed 36 defect structures with PBEsol, and then, with r²SCAN, the best at each charge that the defect held. A relaxation stops, often at its first step in the second functional, once it is predicted to gain under 4 meV more in the first or 8 meV in the second, and that gain is counted. One that runs out of steps may have up to 50 meV left. The size correction (after Kumagai and Oba) uses a static permittivity of 11.1 to 11.8 by axis, from our DFT code's perturbation theory with r²SCAN. That functional gives this crystal a direct gap of only 0.23 eV, so the permittivity is a rough one, from a coarse k-mesh that avoids the points of high symmetry.", "At a charge of 0 or above, the vacancy's holes can bond the anions around it in many ways. So further starting structures brought those anions together, or moved one towards the empty site. The most promising new structures, if any, were also relaxed in r²SCAN, and count where it finds them clearly lower. A still lower one isn't ruled out.", "The remaining notes are on the crystal's structure and ground state.", "The gap of an oxide of Zn, Cd, In or tetravalent Sn in r²SCAN is often half the real one."], "caution": "Some of these results are doubtful; see the notes after them.", "structure": {"cell": {"a": 3.42, "b": 10.414, "c": 4.924}, "sites": [["Cd", "4d", 0, 0.3369, 0], ["Zn", "2a", 0, 0, 0.0044], ["O", "2b", 0, 0.5, 0.7157], ["O", "4d", 0, 0.1548, 0.7773]], "relaxed_in": "r²SCAN", "starting_structure": "a calculated one from the Alexandria database"}, "values": {"stable_charges": null, "transition_levels": null, "formation_energy_with_fermi_level_at_valence_band_top_eV": null, "formation_energy_with_fermi_level_in_mid_gap_eV": null}, "ground_state": {"method": "r²SCAN", "program": "our DFT code", "energy_above_hull_meV_per_atom": 77, "magnetic_order": "none"}, "notes_on_the_results": {"notes": ["The band edges are HSE06's, by our DFT code, 1.3 eV apart. Aligned by the mean electrostatic potential, HSE06's valence-band top lies 0.74 eV below r²SCAN's, and its conduction-band bottom 0.31 eV above r²SCAN's, whose gap is 0.22 eV with the supercell's settings. Unless it is said below, a deep level stays put while those edges move, so its depth changes by that edge's shift.", "The defect's levels aren't settled, since at a charge of +1 a run didn't finish or didn't settle.", "The study goes on without counting those runs of the defect, so none of the numbers below is settled. That leaves no calculated state at a charge of +1, though one there may be stable. It may lie far lower, so any formation energy below may be far too high, and any charge beyond those that were calculated is a guess. As the Fermi level rises through the gap, the defect's charge goes from +2 to 0, then −2. (+2/0) isn't settled: at a charge of +1, a state that holds its electron may be missing. Whatever that state's energy, the charges +2 and 0 cross 0.68 eV above the valence-band top and 0.58 eV below the conduction-band bottom. The charge of 0 may not be stable at all, since the state at a charge of +1 may lie lower. (0/−2) lies 0.85 eV above the valence-band top and 0.41 eV below the conduction-band bottom. It takes more than one electron at once (negative U), and there the charge −1 lies 0.28 eV higher.", "At a charge of −2, its 4 nearest O (at first 2.19 Å away) move about 0.1 Å outwards. At a charge of 0, one O atom nearby moves 1.2 Å, and then has 1 O at 1.53 Å, while 2 other O atoms move 0.7 to 0.9 Å. At a charge of +2, one O atom nearby moves 2.3 Å, into the empty site, and then has 2 O at 1.48 Å.", "Formation energy, not settled: 4.30 eV with the Fermi level in mid-gap (3.04 eV at the valence-band top and 3.57 eV at the conduction-band bottom), under the conditions of growth that favour the defect most, with a chemical potential, counted from the element at 0 K, of −1.41 eV for Cd, in equilibrium with O₂ gas at 1000 K and 1 bar and solid CdO from the Materials Project. Under the conditions that favour it least, it costs 1.41 eV more. These energies put the crystal 77 meV per atom above its competing phases of other formulas, so it is taken as level with them, which narrows the chemical potentials' range or fixes them.", "At a charge of −1 the defect can capture an electron from the conduction-band bottom, which frees 0.69 eV. Its luminescence isn't settled, since its levels aren't, so these numbers are only for information. The atoms then move, by 1.3 amu^½ Å in mass-weighted distance, and give 0.20 eV to phonons, so the emission peaks at 0.49 eV. Of that relaxation, 0.15 eV is the correction for the cell's size, mostly for the ions' polarisation beyond it. The motion and its forces are only those within the cell. They relax too little within the cell for the phonons' energy to be told from noise, but by a classical estimate the band is 0.24 eV wide at half its height at 300 K. As it came, that energy is 39 meV, for a Huang–Rhys factor of 5.1, which is only for information. The two states' parabolas cross 0.31 eV up, which is the classical barrier to capture without light. Any error in HSE06's gap passes into these energies. This capture is at the level (−1/−2), 0.57 eV above the valence-band top and 0.69 eV below the conduction-band bottom. That isn't among the levels above, since the state at a charge of −1 misses being stable by 0.28 eV where it comes nearest. In that state, with one unpaired electron and 40% of the atoms' spin on two O, its 4 nearest O (at first 2.19 Å away) move about 0.15 Å outwards.", "These further numbers aren't settled. With a calculated band mass of 0.1 free-electron masses, a hydrogen-like model would bind the electron at a charge of +1 by roughly 0.042 eV.", "With so narrow a gap in r²SCAN the bands are far from parabolic, so the band mass is rough, and so is a shallow level's depth. Only the nearest neighbours are listed, so longer bonds may be left out."], "on_the_method": {"known_error": "This sort of defect wasn't checked systematically, but donors' levels deeper than 0.1 eV were 0.4 eV from measured ones on average, and anion vacancies' 0.6 eV; formation energies were 0.5 eV off for Schottky and Frenkel pairs, nearly all in halides, and a like calculation of neutral oxygen vacancies was 0.8 eV off."}}, "run_times": {"this_property": ["Our DFT code, r²SCAN single point (6 atoms, 120 k-points): 5 s on 4 vCPUs (Intel Xeon 6975P-C).", "Our DFT code, HSE06 single point (6 atoms, 243 k-points): 35 s on 16 vCPUs (AMD EPYC).", "Our DFT code, r²SCAN single point with band energies (6 atoms, 243 k-points, bands at 4 k-points): 11 s on 4 vCPUs (Intel Xeon 6975P-C).", "Our DFT code, r²SCAN DFPT permittivity and Born charges with their ground state (6 atoms, 135 k-points): 6.2 min on 4 vCPUs (AMD EPYC 7R32).", "Our DFT code, r²SCAN DFPT Γ-point phonons with their ground state (6 atoms, 135 k-points): 12 min on 4 vCPUs (Intel Xeon 6975P-C).", "pydefect, finite-size charge corrections, 37 runs: 2 to 3 s each on 4 vCPUs, summing to 83 s.", "Its runs, timed or not, include those on the perfect crystal, and any on an element, but not those behind its hull of competing phases."]}}